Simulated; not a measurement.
{"formula": "C8H8N2O4", "space_group": "P-1", "property": "spin–orbit splittings at the band edges", "method": {"name": "r²SCAN with spin–orbit coupling", "program": "dft", "known_error": "In our tests on 11 semiconductors with no atom heavier than tellurium, r²SCAN's split-off energies were typically 5% under the measured ones (in Carrier and Wei, arXiv:cond-mat/0403409), while its gaps are usually too narrow, and its spin splittings have had only one test against measurement (Sakano et al., arXiv:1205.3005)."}, "notes": ["The bands, and so the gap, were made self-consistent with spin–orbit coupling, with no atom moved.", "The crystal has an inversion, which with time reversal keeps every level twofold, so no band's spins are split.", "Coordinates of k are in the reciprocal axes of the conventional cell.", "The remaining notes are on the crystal's structure and ground state.", "In a crystal of molecules, the gap in r²SCAN+rVV10 was typically 35 to 45% narrower than by G₀W₀ in our tests."], "structure": {"cell": {"a": 7.024, "b": 7.975, "c": 8.514, "alpha": 102.8, "beta": 97.48, "gamma": 117.54}, "sites": [["C", "2i", 0.212, -0.01, 0.2275], ["C", "2i", 0.212, 0.8618, 0.3122], ["C", "2i", 0.2383, 0.1717, 0.3175], ["C", "2i", 0.2405, 0.9135, 0.4861], ["C", "2i", 0.2547, 0.7862, 0.7239], ["C", "2i", 0.2699, 0.2273, 0.4901], ["C", "2i", 0.2729, 0.0995, 0.5753], ["C", "2i", 0.2725, 0.6204, 0.9151], ["H", "2i", 0.1239, 0.6122, 0.9475], ["H", "2i", 0.1921, 0.9525, 0.094], ["H", "2i", 0.192, 0.7195, 0.2461], ["H", "2i", 0.2293, 0.6516, 0.484], ["H", "2i", 0.2905, 0.3694, 0.5568], ["H", "2i", 0.2954, 0.1401, 0.7088], ["H", "2i", 0.2764, 0.4857, 0.9145], ["H", "2i", 0.4219, 0.7527, 1.0015], ["O", "2i", 0.2258, 0.2601, 0.0793], ["O", "2i", 0.2292, 0.4535, 0.3034], ["O", "2i", 0.2609, 0.9166, 0.8333], ["O", "2i", 0.262, 0.6274, 0.7465], ["N", "2i", 0.2312, 0.3022, 0.2279], ["N", "2i", 0.2372, 0.7741, 0.5592]], "relaxed_in": "r²SCAN+rVV10", "starting_structure": "a measured one from the Crystallography Open Database"}, "values": {"r²SCAN_gap_without_the_coupling_eV": 2.28, "r²SCAN_gap_with_the_coupling_eV": 2.29, "valence_top_at": "near k = (−0.29, 0.04, 0.58)", "conduction_bottom_at": "zone-boundary point k = (0.5, 0, −0.5)", "valence_spin_splitting_meV": 0, "valence_spin_splitting_coefficient_α_eV_Å": 0, "conduction_spin_splitting_meV": 0, "conduction_spin_splitting_coefficient_α_eV_Å": 0}, "ground_state": {"method": "r²SCAN+rVV10", "program": "dft", "energy_above_hull_meV_per_atom": 344, "magnetic_order": "none"}, "notes_on_the_results": {"notes": ["Without the coupling, neither edge is a threefold level that lies clear of the other bands, so no split-off energy is given.", "The remaining notes are on the crystal's structure and ground state.", "Its volume ends 8% smaller than in the measured structure from which it began. The calculation leaves out thermal and zero-point expansion."]}, "run_times": {"this_property": ["r²SCAN single point, 2 runs (44 atoms): 4 s (36 k-points) and 9 s (112 k-points) on 16 vCPUs (AMD EPYC).", "r²SCAN single point with band energies, 2 runs (44 atoms, 36 k-points): 11 s (bands at 22 k-points) and 15 s (bands at 78 k-points) on 16 vCPUs (Intel Xeon).", "r²SCAN+SOC single point with band energies (44 atoms, 36 k-points, with a search for the band edges over many further k-points): 35 s on 16 vCPUs (Intel Xeon).", "Together these used 20 vCPU-minutes."]}}